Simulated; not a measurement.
{"formula": "La2MgSb2", "space_group": "P4/mbm", "property": "plasma frequency and Fermi velocity", "method": {"name": "r²SCAN+rVV10", "program": "The DFT code and BoltzTraP2 26.3.1", "known_error": "In our tests on 28 metals, its plasma frequencies missed the measured ones by 13% in the median and were mostly too high, most of all in the magnets Fe and FeSn, at 1.7 and 2.6 times the measured."}, "notes": ["BoltzTraP2 interpolated the bands from 3024 irreducible k-points. The sums over the Fermi surface are at 300 K, without spin–orbit coupling. The plasma frequency is Drude's, unscreened. All electrons are taken to have one mean free path λ, which isn't calculated. Correlations that make electrons heavier are left out."], "caution": "Some of these results are doubtful; see the notes after them.", "values": {"plasma_frequency_eV": 1.4, "rms_fermi_velocity_1e5_m_per_s": 4.14, "resistivity_times_mean_free_path_1e-16_ohm_m2": 110, "lowest_plasma_frequency_eV": 1.33, "highest_plasma_frequency_eV": 1.53, "resistivity_times_mean_free_path_along_best_axis_1e-16_ohm_m2": 97.4, "resistivity_times_mean_free_path_along_worst_axis_1e-16_ohm_m2": 117}, "structure": {"cell": {"a": 8.304, "c": 4.378}, "sites": [["La", "4g", 0.1523, 0.6523, 0], ["Mg", "2b", 0, 0, 0.5], ["Sb", "4h", 0.344, 0.844, 0.5]], "relaxed_in": "r²SCAN+rVV10", "starting_structure": "a calculated one from the Alexandria database"}, "ground_state": {"method": "r²SCAN+rVV10", "program": "dft", "energy_above_hull_meV_per_atom": 110, "magnetic_order": "none"}, "notes_on_the_results": {"notes": ["The plasma frequency is 1.33 eV in the ab plane and 1.53 along c, with a root mean square of 1.40. On their own k-mesh, these sums have 0.13 states per eV and atom at the Fermi level.", "The resistivity times λ is 117 × 10⁻¹⁶ Ω m² in the ab plane and 97.4 along c, with a harmonic mean of 110.", "In this method it has few carriers, whose number rests on a slight overlap of the bands, so these figures are only rough."]}, "run_times": {"this_property": ["r²SCAN+rVV10 single point with band energies, 12 runs (10 atoms, 160 k-points): from 13 s (bands at 36 k-points) to 83 s (bands at 1,512 k-points) on 16 vCPUs (Intel Xeon), summing to 7.0 min.", "BoltzTraP2, band interpolation and Boltzmann transport, 6 runs (10 atoms, 4 bands): from 2 s (36 irreducible k-points) to 76 s (3,024 irreducible k-points) on 4 vCPUs (AMD EPYC), summing to 95 s.", "Together these used 2.0 vCPU-hours."]}}